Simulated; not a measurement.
{"formula": "Eu2TiSbO7", "space_group": "Ima2", "property": "electric field gradients and quadrupole couplings", "method": {"name": "r²SCAN", "program": "dft", "known_error": "In our tests on 74 crystals, none a known magnet or with a U, 83 quadrupole couplings lay typically 10% from the measured ones, but small ones can be far off, and in four salts with nearly degenerate d orbitals Fe's Mössbauer splittings were mostly 1.6 to 3 times too large."}, "notes": ["The gradients are for atoms at rest. Vzz is the tensor's principal value of largest size. A coupling is the size of eQVzz/h, for the isotope's tabulated quadrupole moment Q (Stone, IAEA, INDC(NDS)-0833, 2021). A site's number counts its element's sites in the structure's order.", "Spin–orbit coupling is left out, which can move the gradients at and beside Eu and Sb. In our tests it moved some heavy elements' by next to nothing, and Bi's in Bi₂Se₃ by over half.", "At Ti, O1, O2, O3, O4 and O5, a coarser mesh of k-points may change the gradient by up to a quarter, or by 0.04 × 10²¹ V/m² where it is small.", "The gradients are those of the magnetic state, whose order, uneven filling of the orbitals or slight distortion can give a site a gradient or an asymmetry that the structure's symmetry forbids. Where it makes a site's atoms differ, the largest is given. An NQR line leaves out the hyperfine field of that order, which would split it.", "The remaining notes are on the crystal's structure and ground state.", "r²SCAN can make the volume of a compound of divalent Eu 5% too small. It also binds trivalent Eu too weakly, by about 0.6 eV for each Eu atom beyond its usual error, in our test against measurement.", "r²SCAN can choose the wrong magnetic order in a metal."], "caution": "Some of these results are doubtful; see the notes after them.", "values": {"sites": {"Eu1": {"Vzz_1e21_V_per_m2": null}, "Eu2": {"Vzz_1e21_V_per_m2": null}, "Ti": {"Vzz_1e21_V_per_m2": -2.35, "asymmetry": 0.46, "isotope": "49Ti", "quadrupole_coupling_size_MHz": 14.0, "highest_NQR_line_MHz": 2.94}, "Sb": {"Vzz_1e21_V_per_m2": 7.27, "asymmetry": 0.2, "Vzz_axis": "towards a neighbouring O", "isotope": "121Sb", "quadrupole_coupling_size_MHz": 95.5, "highest_NQR_line_MHz": 28.4}, "O1": {"Vzz_1e21_V_per_m2": 8.84, "asymmetry": 0.72, "isotope": "17O", "quadrupole_coupling_size_MHz": 5.47, "highest_NQR_line_MHz": 1.52}, "O2": {"Vzz_1e21_V_per_m2": -0.74, "asymmetry": 0.08, "isotope": "17O", "quadrupole_coupling_size_MHz": 0.461, "highest_NQR_line_MHz": 0.138}, "O3": {"Vzz_1e21_V_per_m2": 0.83, "asymmetry": 0.08, "isotope": "17O", "quadrupole_coupling_size_MHz": 0.512, "highest_NQR_line_MHz": 0.153}, "O4": {"Vzz_1e21_V_per_m2": 7.9, "asymmetry": 0.28, "isotope": "17O", "quadrupole_coupling_size_MHz": 4.89, "highest_NQR_line_MHz": 1.44}, "O5": {"Vzz_1e21_V_per_m2": 8.01, "asymmetry": 0.28, "isotope": "17O", "quadrupole_coupling_size_MHz": 4.96, "highest_NQR_line_MHz": 1.47}}}, "structure": {"cell": {"a": 7.37, "b": 10.399, "c": 7.38}, "sites": [["Eu", "4a", 0, 0, 0], ["Eu", "4b", 0.25, 0.2496, 0.2515], ["Ti", "4b", 0.25, 0.7448, 0.7341], ["Sb", "4a", 0, 0, 0.5016], ["O", "4b", 0.25, 0.0758, 0.5014], ["O", "4b", 0.25, 0.1252, 0.001], ["O", "4b", 0.25, 0.6816, 0.5045], ["O", "8c", 0.0526, 0.6244, 0.805], ["O", "8c", 0.0534, 0.625, 0.1973]], "relaxed_in": "r²SCAN", "starting_structure": "a guess, made by putting other elements into another crystal's structure, and relaxing or resizing it with learned potentials"}, "ground_state": {"method": "r²SCAN", "program": "dft", "energy_above_hull_meV_per_atom": 0, "magnetic_order": "ferromagnetic"}, "notes_on_the_results": {"notes": ["In 10²¹ V/m², Vzz comes out as −25.2 (asymmetry 0.13) at Eu1 and −23.9 (asymmetry 0.14) at Eu2. That isn't given as a value, since the f shell isn't half full, and this calculation can't be relied on for which of its orbitals are filled.", "By Löwdin's projections, Sb's p orbital along the axis of Vzz holds 0.58 electrons, and the two across it 0.58 each on average. These counts move charge from anions to cations, so they compare only between sites with like neighbours, and to about 0.03 electron. In our tests an imbalance of under 0.2 electron followed the gradient poorly.", "The remaining notes are on the crystal's structure and ground state.", "Its Eu has a moment of about 6 μB, which marks it as trivalent, or nearly so. The real trivalent ion has no moment in its ground state, since its orbital moment, which is left out here, cancels its spin. r²SCAN also puts its one empty majority-spin 4f level at or just above the Fermi level, which closes any real gap or makes it far too narrow.", "The ground state's Fermi level lies about 0.1 eV above a gap of about 0.3 eV, with 2 electrons between them for every 22 atoms. r²SCAN puts europium's filled 4f states too high, which often closes a gap, and then makes its magnetic order unreliable. In that functional the crystal's electrons nearly fill whole bands, so the real one may well be a semiconductor."]}, "run_times": {"this_property": ["r²SCAN single point with electric field gradients, with its SCF unconverged (22 atoms, 9×9×9 k-mesh, spin-polarised): 32 min on 16 vCPUs (Intel Xeon).", "r²SCAN single point with electric field gradients (22 atoms, 9×9×9 k-mesh, spin-polarised): 21 min on 32 vCPUs (Intel Xeon).", "r²SCAN single point with electric field gradients (22 atoms, 300 k-points, spin-polarised): 20 min on 16 vCPUs (Intel Xeon).", "r²SCAN single point (22 atoms, 384 k-points, spin-polarised): 37 min on 16 vCPUs (Intel Xeon).", "Together these used 35 vCPU-hours."]}}